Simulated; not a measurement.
{"step": "SiH2F* → SiH2* + F*", "face": "NiSi(010)", "about": "Part of a network of reactions for the thermal atomic layer deposition of NiSi on itself. The slab was cut from the crystal at rev-vdW-DF2's lattice (a = 5.156, b = 3.364, c = 5.600 Å), and is 6.7 Å thick, with its lowest 40% of atoms held and Ni and Si outermost. In rev-vdW-DF2 its surface energy is 16% above that of the lowest face that was tried, (111), at chemical potentials midway between those of the film's equilibria with its two neighbouring solids. In rev-vdW-DF2's tests of this slab with Cl, CO and an adatom, a finer k-mesh than the energies' moved an energy of adsorption by up to 0.01 eV (0.9%), a wider cell (where the site was the same) by 0.05 eV (3.9%), and more held layers by 0.03 eV (2.3%), where the percentages are of those energies' mean size. Large adsorbates in the wide cell also shift the top atoms sideways, by up to 0.5 Å, which those tests don't cover. ", "method": "Plane-wave PAW DFT in our DFT code. rev-vdW-DF2 made the structures and vibrations, from starts that learned potentials proposed, and r²SCAN+rVV10, optB88-vdW and RPBE are single points on those structures. optB88-vdW is close kin to rev-vdW-DF2, so their agreement shows little, and RPBE has no dispersion, so it binds large fragments too weakly. A star marks what is adsorbed. Each fragment is alone in its cell on a clean face, where a film that grows is crowded and rough. Energies are electronic, with no zero-point energy unless they say so. The slab is Ni40Si40, with its lowest 32 atoms held, in a cell of 1.16 nm² by 22.5 Å, with a dipole correction. Its k-mesh is 2×2 shifted for structures and 3×3 shifted for energies, which are extrapolated from a Gaussian smearing of 0.2 eV. Each energy had a search for lower electronic states. rev-vdW-DF2's also tested for a magnet, and the other methods have spin only where it found one. Wavenumbers are with the slab held still, so by the reduced mass the stretch of a bond to one of its atoms is too low, by up to about half where that atom is much the lighter. Reactants and products are each at their lowest found, and apart, from runs that aren't among those timed here. Atoms count as bonded within 1.22 times the sum of their covalent radii plus 0.1 Å, and hollows of different stacking aren't told apart.", "search": "The learned potential PET-MAD began 18 scans and 40 guesses with the bonds half made, and refined the lowest, which it also tried at 24 other places. Another learned potential climbed from 32 copies of the lowest tops. DFT tried 3 of the lowest paths, and a lower one may exist. Moves between sites and conformers are taken to be faster than the step. One calculator jumped between all these structures, which is the likely cause of any warning on its trajectory's energy.", "known_errors": ["Against 15 barriers of small molecules on Ru, Rh, Ir and NiAl, derived from measurements (three are those of functionals that match molecular beams, one of them RPBE), the mean absolute error was 0.41 eV (46% of the mean size) in rev-vdW-DF2, 0.50 (55%) in r²SCAN+rVV10, 0.35 (39%) in optB88-vdW and 0.16 (18%) in RPBE. On average rev-vdW-DF2 put the 7 from the gas 0.56 eV (77%) too low, the 5 splittings on the surface 0.29 eV (31%) too low and the 3 recombinations 0.28 eV (22%) too high. In rev-vdW-DF2, 29 differences between them of over 0.2 eV (0.87 on average) were 58% off, and 86% had the right sign. So rev-vdW-DF2 missed our pass mark (0.2 eV and 25%, with differences under 50% off and 85% right in sign). RPBE met it. Trends between faces are barely tested. No measured case had a halogen, a precursor or a large ligand, or was on Mo or a silicide.", "A random 162 steps were searched again on PET-MAD alone, about three times as hard and from another seed. In rev-vdW-DF2 its top was over 0.1 eV lower (about 14% of a typical barrier) in 24, and that much higher in 11. Only 10 of the lower ones were converged saddles that lead to the products, and those were at most 0.5 eV lower.", "As a test of the program alone, VASP made r²SCAN+rVV10 single points on the same structures for 1099 steps of smaller fragments without spin. Its barriers differed from our DFT code's by a mean 0.004 eV (0.6% of their mean size), and by at most 0.03."], "outcome": "The top is a saddle that was converged on DFT's forces, with a negative curvature along its mode. DFT relaxations from its two sides gave the structures before and after it. Those could stop at 0.05 eV/Å, so either may be a shelf and no true minimum.", "top_above_the_reactants_eV": {"rev-vdW-DF2": 0.29, "r²SCAN+rVV10": 0.35, "optB88-vdW": 0.24, "RPBE": 0.37, "range": "0.13 eV, 42% of their mean size (0.11 eV without RPBE)"}, "reaction_energy_eV": {"rev-vdW-DF2": -0.56, "r²SCAN+rVV10": -0.68, "optB88-vdW": -0.64, "RPBE": -0.55, "range": "0.13 eV, 21% of their mean size (0.12 eV without RPBE)", "signs": "agree"}, "rates": {"about": "By transition-state theory, at kT/h over the highest in free energy of the top and the two sides, with no tunnelling, diffusion or count of equivalent paths. Where two fragments meet, a constant is per site, and is to be multiplied by both coverages. The adsorbate's atoms vibrate harmonically on a rigid slab, with imaginary modes and those under 50 cm⁻¹ raised to that, which understates the entropy of what is loosely bound.", "°C": [200, 300, 400], "forward": {"rev-vdW-DF2_zero_point_change_to_the_top_eV": 0.02, "rev-vdW-DF2_prefactor_over_the_top_at_300_°C_per_s": "3.7e+12", "log10_rate_constant_per_s": {"rev-vdW-DF2": [9.2, 9.8, 10.2], "r²SCAN+rVV10": [8.6, 9.3, 9.8], "optB88-vdW": [9.7, 10.2, 10.6], "RPBE": [8.4, 9.1, 9.7], "range": [1.3, 1.1, 0.9], "range_without_RPBE": [1.1, 0.9, 0.8]}}, "backward": {"rev-vdW-DF2_zero_point_change_to_the_top_eV": -0.02, "rev-vdW-DF2_prefactor_over_the_top_at_300_°C_per_s": "3.7e+12", "log10_rate_constant_per_s": {"rev-vdW-DF2": [3.7, 5.3, 6.4], "r²SCAN+rVV10": [1.8, 3.7, 5.0], "optB88-vdW": [3.3, 4.9, 6.1], "RPBE": [3.0, 4.7, 5.9], "range": [1.9, 1.6, 1.4], "range_without_RPBE": [1.9, 1.6, 1.4]}}}, "in_rev-vdW-DF2": {"apart": {"SiH2F*": "Si to 1 Ni and 2 Si; H to 1 Si; H to 2 Ni", "F*": "F to 1 Si", "SiH2*": "Si to 1 Ni and 2 Si; H to 1 Ni"}, "along_the_path": {"before": {"eV_against_the_top_on_the_structures_mesh": -0.14, "parting_F1–Si2_Å": 1.63, "bonded": "Si to 1 Ni and 1 Si; H to 1 Ni"}, "top": {"eV_against_the_top_on_the_structures_mesh": 0.0, "parting_F1–Si2_Å": 1.98, "bonded": "F to 1 Si; Si to 1 Ni and 2 Si; H to 1 Ni"}, "after": {"eV_against_the_top_on_the_structures_mesh": -0.72, "parting_F1–Si2_Å": 3.5, "bonded": "F to 1 Si; Si to 2 Ni and 2 Si; H to 1 Ni"}}, "at_the_top": {"bonds_to_the_slab_Å": {"F1–Si(s)": [1.81], "Si2–Ni(s)": [2.29], "Si2–Si(s)": [2.35, 2.77], "H3–Ni(s)": [1.55]}, "own_bonds_Å": {"F1–Si2": 1.98, "Si2–H3": 1.74, "Si2–H4": 1.5}, "bader_charge_e": -0.5, "bader_charges_e": {"F1": -0.9, "Si2": 1.39, "H3": -0.38, "H4": -0.62}, "work_function_eV": {"clean": 5.01, "with_it": 4.84}, "d_band_centre_of_the_bonded_atoms_when_clean_eV": -1.77, "largest_move_of_a_slab_atom_Å": 0.16, "wavenumbers_cm-1": "83i 155 185 233 290 399 501 628 645 984 1664 2113", "structure_Å": "F1 0.00 0.00 1.57; Si2 -0.44 1.93 1.49; H3 -2.10 1.44 1.62; H4 -0.34 2.14 2.97; Si(s) -0.74 -0.36 -0.05; Si(s) 1.35 2.39 0.05; Ni(s) -2.16 1.44 0.07"}}, "run_times": ["a search for a fragment's poses with the learned potential PET-MAD (84 atoms): 293 s on 16 vCPUs (Intel Xeon).", "a search for a step's saddles with the learned potential PET-MAD (84 atoms): 738 s on 16 vCPUs (Intel Xeon).", "rev-vdW-DF2 search for a saddle and its ends in our DFT code, with the learned potential PET-MAD choosing the steps, 2 runs (84 atoms): 385 to 1,141 s each on 16 vCPUs (AMD EPYC).", "rev-vdW-DF2 relaxation of a slab in our DFT code (80 atoms): 40 s on 16 vCPUs (Intel Xeon).", "rev-vdW-DF2 single point on a slab in our DFT code, with a search for lower electronic states, 3 runs (80 to 84 atoms): 25 to 288 s each on 16 vCPUs (AMD EPYC, Intel Xeon).", "r²SCAN+rVV10 single point on a slab in our DFT code, with a search for lower electronic states, 2 runs (80 to 84 atoms): 243 to 372 s each on 16 vCPUs (Intel Xeon).", "optB88-vdW single point on a slab in our DFT code, with a search for lower electronic states, 2 runs (80 to 84 atoms): 48 to 198 s each on 16 vCPUs (Intel Xeon).", "RPBE single point on a slab in our DFT code, with a search for lower electronic states, 2 runs (80 to 84 atoms): 28 to 115 s each on 16 vCPUs (AMD EPYC, Intel Xeon).", "searches for saddles and their ends with a learned potential, and not DFT (84 atoms): 17 s on one shared H100.", "rev-vdW-DF2 force constants of an adsorbate by finite differences in our DFT code (84 atoms): 237 s on 16 vCPUs (AMD EPYC)."]}